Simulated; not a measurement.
{"formula": "Tl3Bi2TiTe6", "space_group": "C2/m", "property": "effective masses", "method": {"name": "r²SCAN+rVV10 without spin–orbit coupling or phonons, as the bare bands' conductivity masses, averaged over each edge's carriers at 300 K", "program": "The DFT code and BoltzTraP2 26.3.1", "known_error": "Our tests don't cover masses that fail their checks, or that are from a gap under 0.1 eV."}, "notes": ["The remaining notes are on the crystal's structure and ground state.", "Without spin–orbit coupling, the gap in r²SCAN+rVV10 of a compound of Pb, Bi or Po can be far wider than the real one, as it is in PbTe and Bi₂Te₃.", "r²SCAN+rVV10 can choose the wrong magnetic order, or give one to a crystal that really has none."], "caution": "Some of these results are doubtful; see the notes after them.", "values": {"electron_mass_mₑ": null, "hole_mass_mₑ": null}, "structure": {"cell": {"a": 7.659, "b": 13.169, "c": 8.257, "beta": 107.9}, "sites": [["Tl", "2a", 0, 0, 0], ["Tl", "4g", 0, 0.3249, 0], ["Bi", "4h", 0, 0.1645, 0.5], ["Ti", "2d", 0, 0.5, 0.5], ["Te", "4i", 0.2636, 0, 0.7166], ["Te", "8j", 0.2241, 0.3457, 0.7111]], "relaxed_in": "r²SCAN+rVV10", "starting_structure": "a calculated one from the Alexandria database"}, "ground_state": {"method": "r²SCAN+rVV10", "program": "dft", "energy_above_hull_meV_per_atom": 23, "magnetic_order": "ferromagnetic", "kind_of_order_is_decided_in_this_method": false}, "notes_on_the_results": {"notes": ["Carrier masses, by BoltzTraP2 on the DFT code's bands in r²SCAN+rVV10 without spin–orbit coupling, whose gap is 0.08 eV. They are averaged over the carriers in all of a band edge's valleys at 300 K, with one relaxation time. Below, k is in the reciprocal axes of the conventional cell. The figures in these notes are only a guide, and aren't given as values.", "Electrons, whose edge lies at the zone-boundary point k = (0.5, 0.5, −0.5): 0.33 mₑ along b, 1.35 at 2° from a and 3.88 at 2° from the normal to the ab plane, with a harmonic mean of 0.75. Their density-of-states mass, that of one band with both spins which would hold as many carriers as all their valleys do, is 1.94 mₑ. At the edge's own wavevector, the next band of its spin lies 0.44 eV higher. Among the states within 0.1 eV of the edge, that vertical distance falls to about 0.03 eV. The other spin's edge lies about 0.43 eV higher.", "Holes, whose edge lies at a point near k = (0, 0.3, 0): 0.14 mₑ at 14° from a, 1.49 along b and 2.35 at 14° from the normal to the ab plane, with a harmonic mean of 0.37. Their density-of-states mass, that of one band with both spins which would hold as many carriers as all their valleys do, is 0.79 mₑ. At the edge's own wavevector, the next band of its spin lies 1.08 eV lower. Among the states within 0.1 eV of the edge, that vertical distance falls to about 0.37 eV. The other spin's edge lies about 0.23 eV lower.", "With a gap under 0.1 eV the masses are unsure, since a slight error in the levels could close it, or change a light mass greatly.", "The remaining notes are on the crystal's structure and ground state.", "The magnetic order is undecided, since the lowest states are too close to rank with confidence."]}, "run_times": {"this_property": ["r²SCAN+rVV10 single point with band energies, 7 runs (12 atoms, 294 k-points, spin-polarised): from 64 s (bands at 1 k-point) to 3.2 min (bands at 320 k-points) on 16 vCPUs, summing to 12 min.", "BoltzTraP2, band interpolation and Boltzmann transport (12 atoms, 7 bands, 755 irreducible k-points): 28 s on 4 vCPUs (AMD EPYC).", "Together these used 3.2 vCPU-hours."]}}